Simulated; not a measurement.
{"formula": "Gd3InN", "space_group": "Pm-3m", "property": "Bader charges", "method": {"name": "r²SCAN, with Bader's analysis of the density", "program": "our DFT code", "known_error": "In our tests on over 100 crystals, our DFT code's and VASP's mean charges of an element differed by 0.01 e in the median, and by about 0.3 e at most, in perchlorates, where our DFT code's match a calculation with all the electrons."}, "notes": ["A Bader charge is not an oxidation state: in a salt it's usually smaller, and in an alloy it also counts how the atoms share the space.", "Our own script averages the atoms' charges, and gives any maximum of the density on a bond between two like atoms of a non-metal or metalloid to those atoms.", "Electrons between the atoms, as in an electride, count as an atom's unless the density has a maximum there.", "The remaining notes are on the crystal's structure and ground state.", "r²SCAN can choose the wrong magnetic order in a metal."], "structure": {"cell": {"a": 4.876}, "sites": [["Gd", "3c", 0, 0.5, 0.5], ["In", "1a", 0, 0, 0], ["N", "1b", 0.5, 0.5, 0.5]], "relaxed_in": "r²SCAN", "starting_structure": "a measured one from the Crystallography Open Database"}, "values": {"mean_charges_e": {"Gd": 1.34, "In": -2.11, "N": -1.92}, "mean_basin_volumes_Å3": {"Gd": 19.9, "In": 41.4, "N": 14.7}}, "ground_state": {"method": "r²SCAN", "program": "our DFT code", "energy_above_hull_meV_per_atom": 0, "magnetic_order": "ferromagnetic"}, "run_times": {"this_property": ["Our DFT code, r²SCAN single point with Bader charges (5 atoms, 1,024 k-points, spin-polarised): 36 s on 4 vCPUs (AMD EPYC)."]}}